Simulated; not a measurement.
{"formula": "LiEu3SiO4Cl3", "space_group": "Pmna", "property": "magnetic ordering temperature, exchange couplings and magnons", "method": {"name": "r²SCAN+U (U = 5.4 eV on Eu) linear response, with a classical Monte Carlo", "program": "The DFT code and UppASD 6.0.2", "known_error": "It gave 0.5 to 2.9 times the measured one, and came within a quarter for none."}, "notes": ["The spins are turned slightly, with all the electrons free to relax, and the energy is mapped on E = −Σ J e·e over pairs of unit vectors, so a positive J favours parallel spins.", "The Curie–Weiss temperature is much rougher than an ordering temperature, and can have the wrong sign where couplings compete.", "A coupling's neighbours are the number of such pairs that an atom of its first site has, on average.", "With the same couplings, quantum spins S would have mean-field and Curie–Weiss temperatures (S + 1)/S times as large as these classical ones.", "The model leaves out the spins' dipolar energy, which matters where they order at a few kelvin.", "With a U the couplings and magnons may still be too strong. Classical spins order too low, which can hide that in the temperature.", "An element's sites are numbered as they come in the structure.", "The remaining notes are on the crystal's structure and ground state.", "r²SCAN can make the volume of a compound of divalent Eu 5% too small.", "r²SCAN puts europium's filled 4f states too high, so the real gap may be much wider than r²SCAN's.", "r²SCAN can choose the wrong magnetic order, or give one to a crystal that really has none."], "structure": {"cell": {"a": 9.404, "b": 6.969, "c": 13.546}, "sites": [["Li", "2a", 0, 0, 0], ["Li", "2b", 0.5, 0, 0], ["Eu", "4f", 0.2408, 0.5, 0], ["Eu", "4g", 0.25, 0.1684, 0.25], ["Eu", "4h", 0, 0.2774, 0.6907], ["Si", "4h", 0, 0.2931, 0.3885], ["O", "4h", 0, 0.078, 0.341], ["O", "4h", 0, 0.2765, 0.5084], ["O", "8i", 0.1391, 0.4128, 0.3504], ["Cl", "4h", 0, 0.2998, 0.1071], ["Cl", "8i", 0.1834, 0.1653, 0.8742]], "relaxed_in": "r²SCAN", "starting_structure": "a measured one from the Crystallography Open Database"}, "values": {"curie_temperature_K": 3.4, "mean_field_temperature_K": 5.0, "curie_weiss_temperature_K": 4.9, "model_keeps_the_order": true, "magnon_bandwidth_meV": 0.68, "spin_wave_stiffness_meV_Å2": 0.95, "exchange_stiffness_pJ_per_m": 0.04, "mean_spins_with_what_they_induce_μB": {"Eu1": 7.0, "Eu2": 7.0, "Eu3": 7.0}, "chief_couplings": [{"pair": "Eu1–Eu3", "distance_Å": 3.88, "neighbours": 2, "J_meV": 0.22}, {"pair": "Eu1–Eu3", "distance_Å": 5.01, "neighbours": 2, "J_meV": 0.06}, {"pair": "Eu2–Eu3", "distance_Å": 3.98, "neighbours": 2, "J_meV": 0.32}, {"pair": "Eu2–Eu3", "distance_Å": 4.59, "neighbours": 2, "J_meV": 0.07}, {"pair": "Eu1–Eu2", "distance_Å": 4.1, "neighbours": 2, "J_meV": 0.26}, {"pair": "Eu1–Eu2", "distance_Å": 5.76, "neighbours": 2, "J_meV": -0.11}]}, "ground_state": {"method": "r²SCAN", "program": "dft", "energy_above_hull_meV_per_atom": 1, "magnetic_order": "ferromagnetic"}, "notes_on_the_results": {"notes": ["Europium's couplings are weak, so they can be sensitive to the PAW data, to the U, and to the orbitals on which that acts, which here are orthogonalised pseudo-atomic ones.", "In this calculation it is an insulator.", "All of one atom's couplings add up to: Eu1 +1.03, Eu2 +1.17, Eu3 +1.58 meV. The model fades them out between 7 and 14 Å, and each sum is of the faded ones, though the chief couplings are given whole.", "In the model this order is stable against every small turn, so no spiral, canting or other order lies lower.", "The magnons are from linear spin-wave theory without anisotropy. Their stiffness is the geometric mean of three principal values that run from 0.73 to 1.1 meV Å².", "The response is on a k-mesh of 45 points, with a smearing of 0.05 eV."]}, "run_times": {"this_property": ["r²SCAN+U single point (48 atoms, 16 k-points, spin-polarised, light settings): 12 s on 16 vCPUs (AMD EPYC).", "r²SCAN+U single point with exchange couplings (48 atoms, 45 k-points, spin-polarised): 33 min on 16 vCPUs (Intel Xeon).", "UppASD, classical Heisenberg Monte Carlo temperature scan with the model's ground state and spin waves (12 spins and 910 couplings per cell, supercells of some thousands of spins): 98 s on 2 vCPUs (AMD EPYC).", "Together these used 8.8 vCPU-hours."]}}